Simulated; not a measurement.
{"formula": "C7H9Cl2GaN", "space_group": "C2/m", "property": "Bader charges", "method": {"name": "r²SCAN+rVV10, with Bader's analysis of the density", "program": "our DFT code", "known_error": "In our tests on over 100 crystals, our DFT code's and VASP's mean charges of an element differed by 0.01 e in the median, and by about 0.3 e at most, in perchlorates, where our DFT code's match a calculation with all the electrons."}, "notes": ["Sites are numbered by element in the order of the structure's list, and are given only where an element's atoms differ by 0.05 e or more.", "A Bader charge is not an oxidation state: in a salt it's usually smaller, and in an alloy it also counts how the atoms share the space.", "Our own script averages the atoms' charges, and gives any maximum of the density on a bond between two like atoms of a non-metal or metalloid to those atoms.", "The remaining notes are on the crystal's structure and ground state.", "In a crystal of molecules, the gap in r²SCAN+rVV10 was typically 35 to 45% narrower than by G₀W₀ in our tests."], "values": {"mean_charges_e": {"N": -1.41, "H": 0.07, "Ga": 1.15, "C": 0.14, "Cl": -0.64}, "charges_of_unlike_sites_e": {"H1": 0.11, "H2": 0.07, "H3": 0.04, "H4": 0.03, "H5": 0.09, "H6": 0.07, "H7": 0.05, "C1": 0.5, "C2": 0.5, "C3": 0.02, "C4": -0.03, "C5": 0.03, "C6": -0.04, "C7": -0.02}, "mean_basin_volumes_Å3": {"N": 13.6, "H": 6.8, "Ga": 14.9, "C": 10.3, "Cl": 34.4}}, "structure": {"cell": {"a": 17.2, "b": 7.188, "c": 8.505, "beta": 116.68}, "sites": [["N", "4i", 0.1328, 0, 0.412], ["H", "4i", 0.098, 0, 0.1452], ["H", "4i", 0.1764, 0, 0.6816], ["H", "4i", 0.1969, 0, 0.023], ["H", "4i", 0.3245, 0, 0.8941], ["H", "4i", 0.3715, 0, 0.4982], ["H", "8j", 0.105, 0.3788, 0.1705], ["H", "8j", 0.2042, 0.3785, 0.8512], ["Ga", "4i", 0.0075, 0, 0.3669], ["C", "4i", 0.1523, 0, 0.276], ["C", "4i", 0.1965, 0, 0.5774], ["C", "4i", 0.2378, 0, 0.3007], ["C", "4i", 0.2569, 0, 0.1457], ["C", "4i", 0.284, 0, 0.6158], ["C", "4i", 0.3037, 0, 0.4735], ["C", "4i", 0.3527, 0, 0.8021], ["Cl", "8j", 0.043, 0.2447, 0.8056]], "relaxed_in": "r²SCAN+rVV10", "starting_structure": "a measured one from the Crystallography Open Database"}, "ground_state": {"method": "r²SCAN+rVV10", "program": "our DFT code", "energy_above_hull_meV_per_atom": 115, "magnetic_order": "none"}, "run_times": {"this_property": ["Our DFT code, r²SCAN+rVV10 single point with Bader charges (40 atoms, 96 k-points): 25 s on 16 vCPUs (AMD EPYC)."]}}